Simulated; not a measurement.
{"step": "SiN* → N* + Si*", "face": "Ru(0001)", "about": "Part of a survey of atoms and small clusters of C, B, Si and P, some with N or O, which a precursor or co-reactant might leave in the thermal atomic layer deposition of Ru on itself. The slab was cut from the crystal at rev-vdW-DF2's lattice (a = 2.711, c = 4.276 Å), and is 6.4 Å thick, with its lowest 50% of atoms held. In rev-vdW-DF2's tests of this slab with Cl, CO and an adatom, a finer k-mesh than the energies' moved an energy of adsorption by up to 0.01 eV (0.5%), a wider cell (where the site was the same) by 0.01 eV (0.6%), and more held layers by 0.07 eV (3.3%), where the percentages are of those energies' mean size.", "method": "Plane-wave PAW DFT in our DFT code. rev-vdW-DF2 made the structures and vibrations, from starts that learned potentials proposed, and r²SCAN+rVV10, optB88-vdW and RPBE are single points on those structures. optB88-vdW is close kin to rev-vdW-DF2, so their agreement shows little, and RPBE has no dispersion, so it binds large fragments too weakly. A star marks what is adsorbed. Each fragment is alone in its cell on a clean face, where a film that grows is crowded and rough. Energies are electronic, with no zero-point energy unless they say so. The slab is Ru64, with its lowest 32 atoms held, in a cell of 1.02 nm² by 22.5 Å, with a dipole correction. Its k-mesh is 2×2 shifted for structures and 3×3 shifted for energies, which are extrapolated from a Gaussian smearing of 0.2 eV. Each energy had a search for lower electronic states. rev-vdW-DF2's also tested for a magnet, and the other methods have spin only where it found one. Wavenumbers are with the slab held still, so by the reduced mass the stretch of a bond to one of its atoms is too low, by up to about half where that atom is much the lighter. Reactants and products are each at their lowest found, and apart, from runs that aren't among those timed here. Atoms count as bonded within 1.22 times the sum of their covalent radii plus 0.1 Å, and hollows of different stacking aren't told apart.", "search": "The learned potential PET-MAD began 18 scans and 40 guesses with the bonds half made, and refined the lowest, which it also tried at 24 other places. Another learned potential climbed from 32 copies of the lowest tops. DFT tried 1 of the lowest paths, and a lower one may exist. Moves between sites and conformers are taken to be faster than the step. One calculator jumped between all these structures, which is the likely cause of any warning on its trajectory's energy.", "known_errors": ["Against 15 barriers of small molecules on Ru, Rh, Ir and NiAl, derived from measurements (three are those of functionals that match molecular beams, one of them RPBE), the mean absolute error was 0.41 eV (46% of the mean size) in rev-vdW-DF2, 0.50 (55%) in r²SCAN+rVV10, 0.35 (39%) in optB88-vdW and 0.16 (18%) in RPBE. On average rev-vdW-DF2 put the 7 from the gas 0.56 eV (77%) too low, the 5 splittings on the surface 0.29 eV (31%) too low and the 3 recombinations 0.28 eV (22%) too high. In rev-vdW-DF2, 29 differences between them of over 0.2 eV (0.87 on average) were 58% off, and 86% had the right sign. So rev-vdW-DF2 missed our pass mark (0.2 eV and 25%, with differences under 50% off and 85% right in sign). RPBE met it. Trends between faces are barely tested. No measured case had a halogen, a precursor or a large ligand, or was on Mo or a silicide.", "No measured case had B, Si, P, a bare cluster or a C–C scission, and the error in an energy of formation grows with each atom.", "A random 162 steps were searched again on PET-MAD alone, about three times as hard and from another seed. In rev-vdW-DF2 its top was over 0.1 eV lower (about 14% of a typical barrier) in 24, and that much higher in 11. Only 10 of the lower ones were converged saddles that lead to the products, and those were at most 0.5 eV lower.", "As a test of the program alone, VASP made r²SCAN+rVV10 single points on the same structures for 1099 steps of smaller fragments without spin. Its barriers differed from our DFT code's by a mean 0.004 eV (0.6% of their mean size), and by at most 0.03."], "outcome": "The top is a saddle that was converged on DFT's forces, with a negative curvature along its mode. DFT relaxations from its two sides gave the structures before and after it. Those could stop at 0.05 eV/Å, so either may be a shelf and no true minimum.", "top_above_the_reactants_eV": {"rev-vdW-DF2": 0.33, "r²SCAN+rVV10": 0.36, "optB88-vdW": 0.34, "RPBE": 0.34, "range": "0.03 eV, 9% of their mean size (0.03 eV without RPBE)"}, "reaction_energy_eV": {"rev-vdW-DF2": -0.55, "r²SCAN+rVV10": -0.72, "optB88-vdW": -0.53, "RPBE": -0.52, "range": "0.20 eV, 34% of their mean size (0.19 eV without RPBE)", "signs": "agree"}, "rates": {"about": "By transition-state theory, at kT/h over the highest in free energy of the top and the two sides, with no tunnelling, diffusion or count of equivalent paths. Where two fragments meet, a constant is per site, and is to be multiplied by both coverages. The adsorbate's atoms vibrate harmonically on a rigid slab, with imaginary modes and those under 50 cm⁻¹ raised to that, which understates the entropy of what is loosely bound.", "°C": [200, 300, 400], "forward": {"rev-vdW-DF2_zero_point_change_to_the_top_eV": -0.01, "rev-vdW-DF2_prefactor_over_the_top_at_300_°C_per_s": "2.8e+12", "log10_rate_constant_per_s": {"rev-vdW-DF2": [9.0, 9.6, 10.1], "r²SCAN+rVV10": [8.7, 9.4, 9.8], "optB88-vdW": [8.9, 9.6, 10.0], "RPBE": [9.0, 9.6, 10.0], "range": [0.3, 0.2, 0.3], "range_without_RPBE": [0.3, 0.2, 0.3]}}, "backward": {"rev-vdW-DF2_zero_point_change_to_the_top_eV": -0.02, "rev-vdW-DF2_prefactor_over_the_top_at_300_°C_per_s": "6.5e+12", "log10_rate_constant_per_s": {"rev-vdW-DF2": [3.6, 5.3, 6.4], "r²SCAN+rVV10": [1.6, 3.6, 5.0], "optB88-vdW": [3.8, 5.4, 6.5], "RPBE": [3.9, 5.5, 6.6], "range": [2.3, 1.9, 1.6], "range_without_RPBE": [2.2, 1.8, 1.5]}}}, "in_rev-vdW-DF2": {"apart": {"SiN*": "N to 3 Ru; Si to 3 Ru", "N*": "N to 3 Ru", "Si*": "Si to 3 Ru"}, "along_the_path": {"before": {"eV_against_the_top_on_the_structures_mesh": -0.34, "parting_N1–Si2_Å": 1.81, "bonded": "N to 3 Ru; Si to 3 Ru"}, "top": {"eV_against_the_top_on_the_structures_mesh": 0.0, "parting_N1–Si2_Å": 2.33, "bonded": "N to 3 Ru; Si to 3 Ru"}, "after": {"eV_against_the_top_on_the_structures_mesh": -0.56, "parting_N1–Si2_Å": 3.17, "bonded": "N to 3 Ru; Si to 3 Ru"}}, "at_the_top": {"bonds_to_the_slab_Å": {"N1–Ru(s)": [1.94, 1.94, 1.99], "Si2–Ru(s)": [2.35, 2.39, 2.98]}, "own_bonds_Å": {"N1–Si2": 2.33}, "bader_charge_e": -0.36, "bader_charges_e": {"N1": -0.96, "Si2": 0.6}, "work_function_eV": {"clean": 5.3, "with_it": 5.26}, "d_band_centre_of_the_bonded_atoms_when_clean_eV": -1.46, "largest_move_of_a_slab_atom_Å": 0.12, "wavenumbers_cm-1": "162i 186 294 402 442 491", "structure_Å": "N1 0.00 0.00 1.14; Si2 -1.39 1.68 1.95; Ru(s) -1.42 -0.78 0.08; Ru(s) 1.43 -0.78 0.09; Ru(s) 0.06 1.67 0.05; Ru(s) -2.78 1.60 0.05; Ru(s) -1.34 3.97 0.04"}}, "run_times": ["a search for a fragment's poses with the learned potential PET-MAD (66 atoms): 102 s on 16 vCPUs (Intel Xeon).", "a search for a step's saddles with the learned potential PET-MAD (66 atoms): 302 s on 16 vCPUs (AMD EPYC).", "rev-vdW-DF2 search for a saddle and its ends in our DFT code, with the learned potential PET-MAD choosing the steps (66 atoms): 232 s on 16 vCPUs (AMD EPYC).", "rev-vdW-DF2 relaxation of a slab in our DFT code (64 atoms): 29 s on 16 vCPUs (AMD EPYC).", "rev-vdW-DF2 single point on a slab in our DFT code, with a search for lower electronic states, 3 runs (64 to 66 atoms): 16 to 538 s each on 16 vCPUs (AMD EPYC).", "r²SCAN+rVV10 single point on a slab in our DFT code, with a search for lower electronic states, 2 runs (64 to 66 atoms): 130 to 152 s each on 16 vCPUs (AMD EPYC).", "optB88-vdW single point on a slab in our DFT code, with a search for lower electronic states, 2 runs (64 to 66 atoms): 32 to 56 s each on 16 vCPUs (AMD EPYC, Intel Xeon).", "RPBE single point on a slab in our DFT code, with a search for lower electronic states, 2 runs (64 to 66 atoms): 24 to 30 s each on 16 vCPUs (AMD EPYC).", "searches for saddles and their ends with a learned potential, and not DFT (66 atoms): 13 s on one shared H100.", "rev-vdW-DF2 force constants of an adsorbate by finite differences in our DFT code (66 atoms): 183 s on 16 vCPUs (AMD EPYC)."]}